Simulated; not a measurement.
{"material": "amorphous Zn₀.₇Zr₀.₃O₀.₇₉N₀.₃₄ on GaN", "family": "amorphous insulators on GaN and silicon carbide", "design": {"channel": "GaN", "host": "Zn", "guest": "Zr", "share": 0.3, "nitrogen": 0.3}, "what": "one cell of amorphous Zn₀.₇Zr₀.₃O₀.₇₉N₀.₃₄", "formula": "Zn42Zr18N20O48", "method": "Quenched from the melt with the learned potential PET-MAD, which also gave the vibrations, and relaxed with its cell in r²SCAN (our DFT code). The gap with vibrations is from one snapshot, so its difference from the gap at rest is noisy. A gap is at Γ. It passes over one filled level for every 20 anions, and up to as many empty ones that are spread over fewer than ten atoms. The optical permittivity is from r²SCAN in VASP.", "check_against_measurements": {"summary": "Barriers for holes were compared with 18 photoemission values from three groups, mostly of simple oxides on GaN. A change of insulator within one group's values was 0.63 eV off, against 1.03 eV for predicting no change, but among the metal oxides alone it was hardly better than predicting no change. Barriers for electrons failed the same check (1.6 eV off, no better than no change), and oxynitrides, the interface's own dipole and the other properties are unchecked.", "properties": {"barrier for holes": {"bar": "missed, with an error in a change of 0.63 eV, where 0.5 was allowed and predicting no change gives 1.03", "least_change_taken_as_resolved": "0.65 eV"}}, "failed": {"barrier for electrons": "an error in a change of 1.63 eV, against a bar of 0.50 and 1.60 for predicting no change"}}, "known_limit": "Against 12 measured cases on GaN and SiC, ten of this method's conduction edges were within about 0.8 eV, as often high as low. MgO's was about 3 eV too low, and that of an oxide of Al and Ti 1.5 eV too high. So a change in the barrier for electrons between insulators was no better than predicting none.", "caveats": ["By our own rule, a cell is partly crystallised if its cations' strongest Bragg peak is over half a perfect crystal's. Glassy ones have 0.15 to 0.4 of it, and some lie between.", "The hybrid's gaps of these glasses can miss those of real films by about 2 eV either way. Silica's is 9.9 eV against a measured 8.9 (Afanas'ev and Stesmans, 2000), and MgO's barriers on GaN are 2.3 eV for holes and 0.1 for electrons, against a measured 1.2 and 2.8 (Supardan and colleagues, 2019)."], "quench_ps": 15.0, "partly_crystallised": false, "density_g_cm3": 5.153, "optical_permittivity_zz": 4.675, "gap_ev": {"r2scan": 2.079, "hse06": 2.995, "dielectric_dependent_pbe0": 3.429, "dielectric_dependent_pbe0_with_vibrations": 3.29}, "cations": {"Zn": {"anions_around": 3.595, "median_bond_angstrom": 1.992}, "Zr": {"anions_around": 5.556, "median_bond_angstrom": 2.125}}, "largest_force_left_ev_angstrom": 0.027, "structure_from_learned_potential": {"lattice_angstrom": [[12.041, 0.0, 0.0], [0.0, 12.041, 0.0], [0.0, 0.0, 12.041]], "sites_fractional": [["Zn", 0.8063, 0.9434, 0.0472], ["Zr", 0.1563, 0.7677, 0.7518], ["Zn", 0.3762, 0.4067, 0.9437], ["O", 0.0051, 0.3795, 0.81], ["O", 0.4396, 0.4596, 0.6876], ["O", 0.3324, 0.563, 0.5319], ["Zn", 0.2696, 0.2639, 0.2751], ["O", 0.2594, 0.3428, 0.6314], ["N", 0.6641, 0.8924, 0.0791], ["O", 0.2628, 0.7255, 0.0592], ["Zn", 0.2833, 0.2763, 0.7916], ["Zn", 0.0063, 0.8295, 0.2293], ["O", 0.6709, 0.6465, 0.9786], ["N", 0.6042, 0.0598, 0.5882], ["Zn", 0.0362, 0.7643, 0.0154], ["Zn", 0.6839, 0.8645, 0.2413], ["Zn", 0.1648, 0.2945, 0.5082], ["O", 0.0354, 0.6896, 0.1595], ["Zr", 0.8067, 0.1521, 0.3281], ["O", 0.5362, 0.9372, 0.8196], ["Zr", 0.08, 0.0718, 0.0907], ["Zn", 0.3281, 0.945, 0.2763], ["N", 0.7391, 0.9865, 0.3372], ["Zn", 0.2352, 0.4887, 0.7167], ["O", 0.828, 0.5772, 0.2438], ["O", 0.1075, 0.6381, 0.4189], ["O", 0.7195, 0.5322, 0.7628], ["O", 0.5754, 0.5785, 0.5465], ["Zr", 0.949, 0.9902, 0.6498], ["N", 0.5549, 0.4719, 0.2119], ["N", 0.9593, 0.1647, 0.6817], ["Zn", 0.6029, 0.5414, 0.8681], ["O", 0.8678, 0.2127, 0.1816], ["Zr", 0.3687, 0.1555, 0.091], ["O", 0.4578, 0.7704, 0.5467], ["Zn", 0.884, 0.2173, 0.0231], ["O", 0.6594, 0.1292, 0.8016], ["N", 0.4569, 0.2427, 0.5016], ["O", 0.863, 0.3985, 0.6352], ["O", 0.112, 0.6886, 0.8961], ["O", 0.0148, 0.9689, 0.4958], ["Zn", 0.4031, 0.5217, 0.1919], ["Zn", 0.4502, 0.1176, 0.6208], ["O", 0.4301, 0.2087, 0.7644], ["Zr", 0.6845, 0.9667, 0.721], ["Zn", 0.4345, 0.1364, 0.3816], ["Zn", 0.8105, 0.6869, 0.8927], ["Zn", 0.8667, 0.6432, 0.3823], ["N", 0.9696, 0.1894, 0.3916], ["Zn", 0.546, 0.3188, 0.2659], ["Zn", 0.9462, 0.9305, 0.8819], ["Zn", 0.1798, 0.001, 0.8405], ["O", 0.0508, 0.2182, 0.9874], ["O", 0.8882, 0.8097, 0.972], ["Zr", 0.4499, 0.6279, 0.6518], ["Zr", 0.2842, 0.8898, 0.0304], ["O", 0.1852, 0.148, 0.7743], ["O", 0.4041, 0.5505, 0.0227], ["Zn", 0.2186, 0.0946, 0.6287], ["O", 0.2572, 0.5368, 0.2379], ["O", 0.6405, 0.7266, 0.3122], ["Zn", 0.6427, 0.2535, 0.9285], ["Zn", 0.1528, 0.3452, 0.0109], ["O", 0.9223, 0.041, 0.0107], ["O", 0.6413, 0.3478, 0.6365], ["N", 0.7992, 0.2856, 0.9071], ["Zn", 0.5729, 0.7014, 0.4466], ["Zn", 0.0446, 0.2231, 0.8144], ["N", 0.1523, 0.1662, 0.2214], ["Zn", 0.6168, 0.9896, 0.4443], ["Zn", 0.85, 0.9128, 0.4335], ["N", 0.0552, 0.9128, 0.7628], ["O", 0.7939, 0.1856, 0.5056], ["O", 0.3027, 0.3059, 0.0571], ["Zr", 0.1442, 0.4905, 0.3567], ["Zr", 0.0729, 0.5221, 0.8685], ["O", 0.9397, 0.7914, 0.372], ["Zn", 0.9731, 0.5365, 0.5965], ["O", 0.3049, 0.6523, 0.7547], ["Zn", 0.8223, 0.1705, 0.7917], ["Zn", 0.817, 0.7481, 0.5921], ["N", 0.0979, 0.5877, 0.6908], ["Zr", 0.0932, 0.0629, 0.3674], ["Zr", 0.8384, 0.4202, 0.8045], ["Zr", 0.358, 0.6752, 0.9211], ["O", 0.518, 0.1394, 0.0094], ["Zn", 0.3893, 0.9176, 0.7641], ["O", 0.05, 0.4025, 0.4968], ["Zn", 0.098, 0.8092, 0.4327], ["Zn", 0.0131, 0.2683, 0.2541], ["O", 0.4506, 0.9753, 0.3997], ["Zn", 0.1882, 0.6294, 0.5582], ["N", 0.3437, 0.9961, 0.6331], ["Zn", 0.1756, 0.6089, 0.1207], ["O", 0.8339, 0.0069, 0.7893], ["O", 0.4471, 0.8013, 0.9884], ["N", 0.2742, 0.8587, 0.8552], ["O", 0.2041, 0.793, 0.5833], ["Zn", 0.5649, 0.4472, 0.0589], ["Zr", 0.9315, 0.2686, 0.5496], ["O", 0.034, 0.4275, 0.2553], ["Zn", 0.9573, 0.54, 0.1602], ["O", 0.0802, 0.4946, 0.0424], ["O", 0.1953, 0.145, 0.4834], ["O", 0.1159, 0.9021, 0.0626], ["O", 0.007, 0.9889, 0.2349], ["N", 0.3873, 0.9805, 0.1394], ["Zn", 0.5086, 0.0977, 0.8519], ["O", 0.7133, 0.8095, 0.8058], ["O", 0.2327, 0.0661, 0.9988], ["N", 0.2318, 0.4169, 0.8653], ["Zn", 0.7171, 0.5117, 0.5987], ["O", 0.6611, 0.2434, 0.352], ["O", 0.5068, 0.6683, 0.8165], ["Zn", 0.5384, 0.9833, 0.0942], ["Zr", 0.606, 0.7933, 0.9343], ["Zr", 0.385, 0.3936, 0.5378], ["O", 0.2668, 0.3735, 0.3979], ["N", 0.4219, 0.2159, 0.2442], ["Zn", 0.6715, 0.5799, 0.2401], ["Zr", 0.6316, 0.2245, 0.5308], ["N", 0.8029, 0.9004, 0.5952], ["Zr", 0.337, 0.8863, 0.5076], ["Zn", 0.5326, 0.3421, 0.7552], ["N", 0.2156, 0.9155, 0.3795], ["O", 0.9053, 0.5578, 0.8846], ["N", 0.5439, 0.3889, 0.9154], ["N", 0.8388, 0.6082, 0.5365]]}, "structure_after_r2scan": {"lattice_angstrom": [[12.309, -0.049, 0.194], [-0.049, 11.646, 0.026], [0.194, 0.026, 12.224]], "sites_fractional": [["Zn", 0.8059, 0.9322, 0.046], ["Zr", 0.1573, 0.7584, 0.7444], ["Zn", 0.3809, 0.4114, 0.9405], ["O", 0.0094, 0.3706, 0.8215], ["O", 0.4348, 0.4542, 0.6804], ["O", 0.3452, 0.566, 0.5254], ["Zn", 0.2666, 0.259, 0.2802], ["O", 0.2475, 0.3329, 0.6408], ["N", 0.6648, 0.8765, 0.0803], ["O", 0.2572, 0.7423, 0.0658], ["Zn", 0.2823, 0.2637, 0.8004], ["Zn", 0.9947, 0.8183, 0.2286], ["O", 0.6559, 0.6357, 0.9783], ["N", 0.6157, 0.0681, 0.5811], ["Zn", 0.0421, 0.7671, 0.0035], ["Zn", 0.6935, 0.8596, 0.2423], ["Zn", 0.1556, 0.2918, 0.5197], ["O", 0.0344, 0.6897, 0.1466], ["Zr", 0.7953, 0.1593, 0.3228], ["O", 0.5362, 0.9358, 0.8124], ["Zr", 0.0826, 0.0775, 0.0947], ["Zn", 0.3284, 0.9482, 0.2765], ["N", 0.7441, 0.9836, 0.3362], ["Zn", 0.2299, 0.4843, 0.7253], ["O", 0.8223, 0.5705, 0.2371], ["O", 0.1184, 0.6399, 0.4226], ["O", 0.7452, 0.5534, 0.7739], ["O", 0.5956, 0.5975, 0.5755], ["Zr", 0.9462, 0.9805, 0.6438], ["N", 0.5493, 0.4797, 0.1989], ["N", 0.9403, 0.1624, 0.662], ["Zn", 0.6041, 0.5443, 0.84], ["O", 0.8608, 0.22, 0.1846], ["Zr", 0.387, 0.1654, 0.0932], ["O", 0.4612, 0.7731, 0.5434], ["Zn", 0.8846, 0.2143, 0.0237], ["O", 0.663, 0.1268, 0.7912], ["N", 0.4607, 0.2498, 0.5049], ["O", 0.8738, 0.3983, 0.6544], ["O", 0.1385, 0.6783, 0.9002], ["O", 0.0133, 0.9432, 0.4931], ["Zn", 0.3961, 0.5136, 0.1818], ["Zn", 0.4578, 0.1193, 0.6204], ["O", 0.4286, 0.2027, 0.7692], ["Zr", 0.6861, 0.967, 0.7201], ["Zn", 0.4588, 0.1443, 0.3753], ["Zn", 0.8075, 0.6805, 0.89], ["Zn", 0.856, 0.6268, 0.3784], ["N", 0.9494, 0.1648, 0.3969], ["Zn", 0.5442, 0.3257, 0.2551], ["Zn", 0.9421, 0.9323, 0.8799], ["Zn", 0.1595, 0.9825, 0.8463], ["O", 0.0478, 0.2266, 0.0214], ["O", 0.891, 0.8008, 0.9681], ["Zr", 0.45, 0.6289, 0.6504], ["Zr", 0.2892, 0.9042, 0.0254], ["O", 0.1725, 0.1376, 0.7824], ["O", 0.3944, 0.5621, 0.0202], ["Zn", 0.2202, 0.0849, 0.637], ["O", 0.2523, 0.5298, 0.235], ["O", 0.6509, 0.7212, 0.3227], ["Zn", 0.6411, 0.2717, 0.9402], ["Zn", 0.166, 0.3358, 0.0205], ["O", 0.9197, 0.0388, 0.0158], ["O", 0.646, 0.3529, 0.6442], ["N", 0.7965, 0.2824, 0.9123], ["Zn", 0.5849, 0.7054, 0.4585], ["Zn", 0.0413, 0.2247, 0.7658], ["N", 0.1414, 0.1732, 0.2399], ["Zn", 0.6191, 0.9907, 0.4402], ["Zn", 0.8503, 0.908, 0.43], ["N", 0.0481, 0.8985, 0.7556], ["O", 0.7789, 0.2808, 0.4599], ["O", 0.3139, 0.3175, 0.0639], ["Zr", 0.1403, 0.4883, 0.3549], ["Zr", 0.0788, 0.5124, 0.8885], ["O", 0.9322, 0.7782, 0.3663], ["Zn", 0.9767, 0.5404, 0.6025], ["O", 0.3063, 0.6468, 0.7535], ["Zn", 0.8177, 0.1714, 0.79], ["Zn", 0.8168, 0.7396, 0.585], ["N", 0.1017, 0.5864, 0.6895], ["Zr", 0.0921, 0.058, 0.3699], ["Zr", 0.8484, 0.422, 0.817], ["Zr", 0.3458, 0.6843, 0.9157], ["O", 0.5285, 0.1579, 0.0051], ["Zn", 0.3907, 0.922, 0.7611], ["O", 0.0439, 0.3996, 0.4947], ["Zn", 0.0966, 0.8072, 0.4276], ["Zn", 0.0029, 0.2646, 0.261], ["O", 0.4575, 0.9767, 0.3962], ["Zn", 0.1997, 0.6253, 0.5554], ["N", 0.3498, 0.9997, 0.6296], ["Zn", 0.1777, 0.613, 0.1235], ["O", 0.8355, 0.0015, 0.7859], ["O", 0.4409, 0.8135, 0.9828], ["N", 0.2759, 0.8619, 0.8523], ["O", 0.2197, 0.7913, 0.5885], ["Zn", 0.5692, 0.4968, 0.0417], ["Zr", 0.9213, 0.2787, 0.5323], ["O", 0.0227, 0.4308, 0.2666], ["Zn", 0.956, 0.5372, 0.16], ["O", 0.0864, 0.4884, 0.0523], ["O", 0.1659, 0.1345, 0.5031], ["O", 0.1147, 0.9213, 0.0093], ["O", 0.0271, 0.9759, 0.2291], ["N", 0.3943, 0.9833, 0.1426], ["Zn", 0.519, 0.1004, 0.8562], ["O", 0.7115, 0.8099, 0.8138], ["O", 0.2454, 0.0842, 0.0286], ["N", 0.2344, 0.4099, 0.8709], ["Zn", 0.7276, 0.5041, 0.6099], ["O", 0.6287, 0.2142, 0.3421], ["O", 0.5011, 0.6724, 0.815], ["Zn", 0.5371, 0.9505, 0.1168], ["Zr", 0.5983, 0.7902, 0.9312], ["Zr", 0.3688, 0.389, 0.5407], ["O", 0.2558, 0.3705, 0.4071], ["N", 0.4156, 0.225, 0.2476], ["Zn", 0.6689, 0.5763, 0.2384], ["Zr", 0.6287, 0.2376, 0.5263], ["N", 0.801, 0.8968, 0.5924], ["Zr", 0.3431, 0.8886, 0.5042], ["Zn", 0.5288, 0.341, 0.755], ["N", 0.2205, 0.9162, 0.3827], ["O", 0.917, 0.5551, 0.9033], ["N", 0.5429, 0.4017, 0.908], ["N", 0.8451, 0.595, 0.5327]]}, "run_times": ["r²SCAN and HSE06 on the channel's crystal in our DFT code (4 atoms): 11 s on 16 vCPUs (Intel Xeon).", "melt, quench and vibrations of the glass with PET-MAD, 6 runs (128 atoms): 3,413 to 4,188 s each on 4 vCPUs (AMD EPYC).", "r²SCAN relaxation of the glass in our DFT code, 6 runs (128 atoms): 223 to 521 s each on 16 vCPUs (AMD EPYC).", "levels of the glass in our DFT code, once with HSE06 and twice with dielectric-dependent PBE0, 6 runs (128 atoms): 466 to 621 s each on 16 vCPUs (AMD EPYC).", "melt and quench of the insulator on the channel with PET-MAD, 10 runs (310 atoms): 1,434 to 2,290 s each on 16 vCPUs (AMD EPYC).", "r²SCAN relaxation of the stack in our DFT code, 10 runs (400 atoms): 517 to 1,335 s each on 16 vCPUs (AMD EPYC, Intel Xeon)."]}